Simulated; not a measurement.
{"formula": "Zn3CrN4", "space_group": "Pmn2_1", "property": "refractive index and optical absorption", "method": {"name": "r²SCAN by independent particles, moved to HSE06's gap, without excitons, local fields, phonons or spin–orbit coupling", "program": "dft", "known_error": "In our tests on 54 crystals with direct gaps over 1.2 eV, it missed the refractive index measured below the gap by 3% on average, while Abbe numbers were about a quarter too high, and absorption near the edge was often only half the measured."}, "notes": ["The onsets share the error of HSE06's gap. In our tests on eight compounds of Cr, Fe, Co or Ni without moments, HSE06's gap was always wider than the measured one, by 0.5 to 2.3 eV, about as much as it lay above plain r²SCAN's.", "Coordinates of k are in the reciprocal axes of the conventional cell.", "The remaining notes are on the crystal's structure and ground state.", "The gap in r²SCAN is typically 20 to 30% too narrow, by our tests."], "structure": {"cell": {"a": 6.318, "b": 5.481, "c": 5.21}, "sites": [["Zn", "2a", 0, 0.1594, 0], ["Zn", "4b", 0.248, 0.3296, 0.4973], ["Cr", "2a", 0, 0.8273, 0.5013], ["N", "2a", 0, 0.1265, 0.6131], ["N", "2a", 0, 0.8252, 0.1707], ["N", "4b", 0.2284, 0.6779, 0.6124]], "relaxed_in": "r²SCAN", "starting_structure": "a calculated one from the Alexandria database"}, "values": {"refractive_index_at_long_wavelengths": 2.89, "electronic_permittivity": 8.33, "refractive_index_at_589_nm": 3.3, "refractive_index_at_589_nm_by_polarisation": {"along a": 3.25, "along b": 3.27, "along c": 3.39}, "birefringence_at_long_wavelengths": 0.085, "birefringence_at_589_nm": 0.141, "abbe_number": null, "onset_of_direct_absorption_at_1_per_μm_eV": 2.61, "onset_above_band_gap_eV": 0.49, "onset_of_direct_absorption_at_10_per_μm_eV": 2.68, "direct_absorption_at_589_nm_per_μm": 0, "efficiency_of_an_ideal_solar_cell_0.5_μm_thick_by_direct_absorption_percent": 8.4}, "ground_state": {"method": "r²SCAN", "program": "dft", "energy_above_hull_meV_per_atom": 0, "magnetic_order": "none"}, "notes_on_the_results": {"notes": ["Every transition is moved up by 0.84 eV, which makes the least direct gap 2.56 eV, as in HSE06. The band gap in HSE06 is 2.12 eV, and without phonons nothing is absorbed between the two.", "The transition across r²SCAN's least direct gap, at the zone-boundary point k = (0, 0.5, 0), is forbidden or nearly so: its Kane energy 2|p|²/m is under 0.01 eV. The first transition at that point whose mean Kane energy is 1 eV or more lies 2.00 eV higher.", "The polarisations' onsets lie close together: their spread, from where one reaches 1 per μm to where all do, is 0.05 eV.", "Up to 10 eV, the mean ε₂, smoothed, has peaks of 11 at 3.1 eV and 12 at 5.1 eV.", "The mean index rises by 0.7070 from 656 to 486 nm, for an Abbe number of 3.3, which doesn't count, since the crystal absorbs at or near those wavelengths.", "Sunlight (AM1.5G) offers 12.1 mA/cm² above the band gap of 2.12 eV, of which a film 500 nm thick on a mirror, with no reflection at its front, absorbs 5.1 by direct transitions. With only the radiative loss of a perfect absorber with that gap, a film's efficiency would be 8.4%. With so indirect a gap a real film also absorbs with a phonon's help, as silicon does, and could be far more efficient."]}, "run_times": {"this_property": ["HSE06 single point with band energies (16 atoms, 5×5×5 k-mesh, bands at 12 k-points): 77 s on 16 vCPUs (Intel Xeon).", "r²SCAN single point with independent-particle optics, 2 runs (16 atoms, 96 k-points): 27 s (1 k-point for the optics, 32 empty bands) and 6.8 min (53 empty bands) on 4 vCPUs (AMD EPYC).", "Together these used 49 vCPU-minutes."]}}